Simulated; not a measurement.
{"formula": "ScN", "space_group": "Fm-3m", "property": "vacancy", "of": {"defect": "Sc vacancy", "charge": 0}, "method": {"name": "r²SCAN supercell, relaxed in a fixed cell", "program": "dft", "known_error": "In 25 pure metals the vacancy's energy was 0.3 eV from the measured one on average and up to 1.1 eV off, and five vacancies other than O's in compounds with a gap were 0.2 to 1.1 eV too low; no alloy or metallic compound was checked, and of magnetic compounds only two oxides, whose O vacancies were 0.3 and 0.9 eV too high."}, "notes": ["It is in a supercell of 72 atoms that repeats every 10.1 Å.", "In the compound the chemical potential of Sc is at most its element's, and wherever it is lower, the vacancy costs less by as much.", "Only the neutral defect was calculated, though in a crystal with a gap a charged one may cost less."], "caution": "Some of these results are doubtful; see the notes after them.", "values": {"formation_energy_with_its_atom_put_in_its_element_eV": 8.94, "the_same_with_no_atom_moved_eV": 11.02, "element_as": "hcp Sc (space group P6_3/mmc, ferromagnetic in r²SCAN, unlike the real metal; the moments lower that metal by about 40 meV per Sc atom)", "change_of_net_moment_muB": 1.0}, "structure": {"cell": {"a": 4.498}, "sites": [["Sc", "4a", 0, 0, 0], ["N", "4b", 0.5, 0.5, 0.5]], "relaxed_in": "r²SCAN", "starting_structure": "a measured one from the Crystallography Open Database"}, "ground_state": {"method": "r²SCAN", "program": "dft", "energy_above_hull_meV_per_atom": 0, "magnetic_order": "none"}, "notes_on_the_results": {"notes": ["Relaxing moves the nearest atoms: 6 N by 0.15 Å outwards.", "The crystal's gap in r²SCAN is 0.33 eV, and the vacancy leaves 3.0 holes in the valence band or near it. Electrons or holes crowd the band of so small a cell, and an estimate of that, 1.07 eV, has been taken off the energy. Even so, the vacancy's energy can lie 0.5 eV from a lone one's.", "Many real oxides, nitrides and halides trap a hole on one or two anions beside a cation's vacancy, and a functional without exact exchange tends to spread it. So such a vacancy's empty levels may lie much deeper in the gap, and nothing here shows that it is a shallow acceptor.", "A learned potential (PET-OMat) gave DFT its first guess, and found no other low minimum by pushing the atoms around this vacancy. A further starting structure for DFT had a new bond between two of the vacancy's anions. That gave no clearly lower form. Also relaxed: the same site from a starting structure with bonded anions, 2.57 eV higher (its largest move is N's 2.06 Å, its shortest new contact is N–N at 1.29 Å and its highest filled level lies about 0.5 eV above the valence band).", "The remaining notes are on the crystal's structure and ground state.", "In r²SCAN, a gap as narrow as this crystal's is often half the real one, or less."]}, "run_times": {"this_property": ["The learned potential PET-OMat, relaxations of a supercell with a vacancy (71 atoms, 1 defect position): 32 s on 16 vCPUs (Intel Xeon).", "r²SCAN relaxation in a fixed cell, 5 runs (16 k-points): from 17 s (71 atoms, 4 steps) to 5.4 min (71 atoms, spin-polarised, 13 steps) on 16 vCPUs (AMD EPYC), summing to 8.5 min.", "r²SCAN single point, 6 runs (71 atoms, spin-polarised): from 21 s to 2.3 min (both of those: 16 k-points) on 16 vCPUs (AMD EPYC), summing to 6.1 min.", "r²SCAN single point, 2 runs (2 atoms): 8 s (576 k-points) and 11 s (2,304 k-points) on 4 vCPUs (AMD EPYC).", "Together these used 4.1 vCPU-hours.", "Its runs, timed or not, include those on the perfect crystal, but not any shared ones behind its element's energy."]}}